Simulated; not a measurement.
{"formula": "YRhGa", "space_group": "Pnma", "property": "electric field gradients and quadrupole couplings", "method": {"name": "r²SCAN", "program": "dft", "known_error": "In our tests on 74 crystals, 83 quadrupole couplings of various elements lay typically 10% from the measured ones, and within 25% four times in five, though small ones can be far off."}, "notes": ["The gradients are for atoms at rest. Vzz is the tensor's principal value of largest size. A coupling is the size of eQVzz/h, for the isotope's tabulated quadrupole moment Q (Stone, IAEA, INDC(NDS)-0833, 2021)."], "caution": "Some of these results are doubtful; see the notes after them.", "structure": {"cell": {"a": 6.801, "b": 4.309, "c": 7.709}, "sites": [["Y", "4c", 0.0264, 0.25, 0.1886], ["Rh", "4c", 0.2721, 0.25, 0.8902], ["Ga", "4c", 0.1553, 0.25, 0.5689]], "relaxed_in": "r²SCAN", "starting_structure": "a calculated one from the Materials Project"}, "values": {"sites": {"Y": {"Vzz_1e21_V_per_m2": 2.9, "asymmetry": 0.32}, "Rh": {"Vzz_1e21_V_per_m2": 10.6, "asymmetry": 0.13}, "Ga": {"Vzz_1e21_V_per_m2": 5.35, "asymmetry": 0.85, "Vzz_axis": "at 62° to its shortest bond (to Rh)", "isotope": "69Ga", "quadrupole_coupling_size_MHz": 22.1, "highest_NQR_line_MHz": 12.3}}}, "ground_state": {"method": "r²SCAN", "program": "dft", "energy_above_hull_meV_per_atom": 0, "magnetic_order": "none"}, "notes_on_the_results": {"notes": ["By Löwdin's projections, Ga's p orbital along the axis of Vzz holds 0.71 electrons, and the two across it 0.81 each on average. These counts move charge from anions to cations, so they compare only between sites with like neighbours, and to about 0.03 electron. So small an imbalance says little about the gradient.", "At Y and Rh, a coarser mesh of k-points may change the gradient by up to a quarter, or by 0.04 × 10²¹ V/m² where it is small.", "Where the asymmetry is near 1, Vzz's sign and axis say little.", "The remaining notes are on the crystal's structure and ground state.", "Learned potentials relaxed some other structures of this formula and put them higher, and DFT didn't calculate them, so one may still be lower."]}, "run_times": {"this_property": ["r²SCAN single point with electric field gradients, 2 runs (12 atoms): 6 s (400 k-points) and 10 s (840 k-points) on 16 vCPUs (AMD EPYC).", "r²SCAN single point (12 atoms, 400 k-points): 10 s on 16 vCPUs (AMD EPYC).", "Together these used 6.9 vCPU-minutes."]}}